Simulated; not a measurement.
{"formula": "Eu3GeO5", "space_group": "Cmc2_1", "property": "magnetic ground state among collinear orders", "method": {"name": "r²SCAN", "program": "dft", "known_error": "On compounds whose moments are Eu's in our tests, it told rightly whether a magnet has a net moment or is an antiferromagnet in 40 of 65, gave a net moment to 25 of the 51 antiferromagnets, and gave moments to all 6 that have no magnetic order. Its competing phases and elements may have used any of our builds. Put on one zero, their energies agreed within 0.13 meV per atom in nine of ten, but about one magnetic run in fifty ended in another state."}, "notes": ["The moments are spins alone, and a site's is that within a sphere whose radius is about 0.4 of its atom's shortest bond.", "A label such as Eu2 counts that element's sites, in the structure's order.", "The polarisation is averaged over about 0.1 eV.", "r²SCAN can make the volume of a compound of divalent Eu 5% too small.", "r²SCAN can choose the wrong magnetic order in a metal."], "caution": "Some of these results are doubtful; see the notes after them.", "structure": {"cell": {"a": 7.377, "b": 7.079, "c": 10.273}, "sites": [["Eu", "4a", 0, 0.0158, 0], ["Eu", "8b", 0.2405, 0.2703, 0.2445], ["Ge", "4a", 0, 0.4718, 0.4814], ["O", "4a", 0, 0.0002, 0.2556], ["O", "4a", 0, 0.3401, 0.0885], ["O", "4a", 0, 0.4561, 0.8165], ["O", "8b", 0.1896, 0.3207, 0.5005]], "relaxed_in": "r²SCAN", "starting_structure": "a calculated one from the Open Quantum Materials Database"}, "values": {"magnetic_order": "ferromagnetic", "kind_of_order_is_decided_in_this_method": true, "net_moment_μB_per_formula_unit": 21.0, "magnetisation_T": 1.82, "site_moments_μB": {"Eu2": 6.69, "Eu1": 6.69, "O4": -0.03, "O1": -0.09}, "spin_polarisation_at_fermi_level_percent": 100, "whole_band_gap_of_the_insulating_spin_eV": 4.54, "list_of_orders": [{"order": "parallel spins", "energy_meV_per_magnetic_atom": 0}, {"order": "spins opposed in 1/6 of the Eu2–Eu2 pairs at 3.54 Å, 1/4 of the Eu1–Eu2 pairs at 3.56 Å, 1/4 at 3.58 Å, half of the Eu2–Eu2 pairs at 5.11 Å, half of the Eu1–Eu1 pairs at 5.11 Å and half at 5.14 Å", "energy_meV_per_magnetic_atom": 15.3}, {"order": "spins opposed in none of the Eu2–Eu2 pairs at 3.54 Å, none of the Eu1–Eu2 pairs at 3.56 Å, all at 3.58 Å, none of the Eu2–Eu2 pairs at 5.11 Å, none of the Eu1–Eu1 pairs at 5.11 Å and all at 5.14 Å", "energy_meV_per_magnetic_atom": 18.4}, {"order": "spins opposed in 2/3 of the Eu2–Eu2 pairs at 3.54 Å, half of the Eu1–Eu2 pairs at 3.56 Å, half at 3.58 Å, all of the Eu2–Eu2 pairs at 5.11 Å, all of the Eu1–Eu1 pairs at 5.11 Å and all at 5.14 Å", "energy_meV_per_magnetic_atom": 34}]}, "ground_state": {"method": "r²SCAN", "program": "dft", "energy_above_hull_meV_per_atom": 142}, "notes_on_the_results": {"notes": ["By their coarse meshes of k-points, the list's energies can be several meV off.", "The crystal's relaxation began in space group P2_1 with 18 atoms in the primitive cell, and ended within 0.03 Å of the higher symmetry of space group Cmc2_1.", "Going by its formulas, the lowest mixture of competing phases holds more trivalent Eu than the crystal does. r²SCAN binds that ion too weakly, and so puts the crystal too low against that mixture.", "The pairs that O bridges at over 140° are Eu–O–Eu at 5.11 Å (147 to 172°) and 5.14 Å (151 to 180°).", "This is the lowest state found from 12 collinear starts. The list's distances and energies, per Eu, are from rougher runs with fewer k-points, on the structure relaxed from parallel spins. With the two compared states relaxed and with the full k-points, the best other state of short period (spins opposed in none of the Eu2–Eu2 pairs at 3.54 Å, all of Eu1–Eu2 at 3.56 Å, none at 3.58 Å, none of Eu2–Eu2 at 5.11 Å, none of Eu1–Eu1 at 5.11 Å and all at 5.14 Å) lies 17.8 meV per Eu higher. An order that turns over less often, as with two layers up and two down, or unevenly, as with one spin in four, lies closer to parallel spins, at +14.9 meV per Eu with the full k-points, but isn't counted as the best other state. The list leaves out further states, from +18.5 up.", "It is a half-metal, with its gap in the minority spin. r²SCAN puts europium's filled 4f states too high, which often closes a gap, and then makes its magnetic order and spin polarisation unreliable. In that functional the crystal's electrons nearly fill whole bands, so the real one may well be a semiconductor."]}}